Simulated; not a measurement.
{"material": "amorphous SiO₂/largely crystalline HfO₂ with an oxide layer of 75% W and 25% Y", "family": "dipole layers between amorphous silica and largely crystalline hafnia", "design": {"dopant": "Y", "codopant": "W", "share": 75}, "added_cations_1e14_per_cm2": {"W": 5.44, "Y": 1.81}, "method": "Learned potentials made this structure. NEP89 quenched the two films, and PET-MAD relaxed them, and then, with every mass set to 25 u, melted the middle of the stack at 5000 K, held it at 3200 K for 4.5 ps, cooled it to 1400 K in 9 ps and then to 100 K, and relaxed it. r²SCAN at 500 eV (PAW, Γ point, dipole correction) then relaxed it for up to 12 steps, towards 0.12 eV/Å. Atoms tagged 0 stayed where the potentials put them, and those tagged 2 moved as one body. The undoped stacks' and crystalline oxides' values were calculated beforehand in the DFT code, with the same PAW files. A threshold shift is the vacuum step of a blank, which is the same stack with a layer of HfO₂, less this stack's.", "check_against_measurements": "This method missed its check: for six elements, differences between mean shifts were 0.32 V off, where 0.25 was allowed and predicting no change gives 0.44. That supports a large change's direction, and not its size. The other quantities are unchecked. No measured shift was compared for W. Measured with Y alone, in other stacks: −0.14 V for 0.1 nm of its oxide, and −0.22 V for 0.7 nm (Zheng et al., IEEE Transactions on Electron Devices, 2022).", "limits": "There is no silicon channel, gate metal or fixed charge, and the layer was put at the interface by hand. The potentials have no explicit long-range electrostatics. PET-MAD's energies favour large dipoles more than r²SCAN's do, so it probably exaggerates differences between layers. The slab's free faces can set its gap. The melt's height is fixed by an assumed volume for each oxide, which the added thickness mostly repeats.", "note": "This is one small glass. Its step scatters from glass to glass by 0.6 to 1.2 V, depending on the layer, so only the mean of many is a prediction. A state's shares are as the DFT code divides it among the atoms, and another division would give other shares.", "zero_of_the_shifts": "The blank only adds HfO₂ to HfO₂, which should shift nothing, yet its vacuum step lies 0.26 ± 0.05 V from that of the stack with no layer, for an unknown cause. So the zero of these shifts is unsure by about that much, and those from the blank were mostly more negative than the measured ones. This layer's mean shift is negative from the blank and positive from the stack with no layer, so the calculation doesn't show which way it moves a threshold.", "threshold_shift_of_all_cells_V": {"mean": -0.235, "standard_error": 0.076, "cells": 127, "mean_from_the_stack_with_no_layer": 0.027}, "r2SCAN": {"vacuum_step_hafnia_less_silica_eV": -1.127, "slab_gap_eV": 2.72, "highest_filled_state_shares": {"Si": 0.0, "O": 0.94, "Hf": 0.06, "W": 0.0, "Y": 0.0}, "lowest_empty_state_shares": {"Si": 0.0, "O": 0.38, "Hf": 0.04, "W": 0.58, "Y": 0.0}, "threshold_shift_V": -0.79, "largest_force_left_eV_per_angstrom": 0.06, "dopants": {"W": {"effective_coordination_number": 4.79, "oxygen_bond_angstrom": 1.845, "share_of_its_oxygens_on_Si": 0.04, "share_of_its_oxygens_on_Hf": 0.59}, "Y": {"effective_coordination_number": 4.33, "oxygen_bond_angstrom": 2.194, "share_of_its_oxygens_on_Si": 0.55, "share_of_its_oxygens_on_Hf": 0.09}}, "Si_O_Si_bridges": 46, "oxygens_on_one_Si": 4, "O_O_bonds": 0}, "structure_from_the_learned_potentials": {"cell_angstrom": [10.5, 10.5, 30.0], "elements": "Si Si O O Si O Si O O O O O Si O O O Si O O O O Si O O Si O O O O O Si O O O O O O Si O O Si O O O Si O O O O O O Si O Si O O O Si O Si Si O Si Si Si Si Si O Si O Si O O O O Hf O Hf O O Hf O O Hf Hf Hf O Hf Hf O Hf O O O O O O O O Hf Hf O O O Hf Hf O Hf O O O O O Hf O O Hf Hf O O O Hf O O O O O Hf O O O Hf Hf O O O O Hf Hf Hf O O O O O O O O O O W O O O O O W Y O W O O O O W W O O O Y W O O", "tags": "11101100101010010100111100111001100011101110011100100000011110100000011022212222111112112111122221212221221222112112221111211121112221221121212111111111111111111111111111111", "positions_angstrom": [[8.647, 6.438, 12.623], [10.312, 2.484, 11.772], [9.571, 7.508, 9.853], [8.092, 8.083, 7.593], [0.072, 2.37, 8.871], [10.187, 6.797, 12.296], [3.524, 4.917, 7.618], [3.116, 3.634, 6.674], [1.623, 7.254, 10.685], [4.098, 6.416, 5.126], [4.212, 3.307, 11.226], [0.769, 2.7, 5.697], [0.138, 7.72, 11.06], [2.774, 8.664, 6.096], [2.64, 6.227, 7.259], [7.724, 1.639, 9.486], [5.498, 5.743, 5.759], [10.451, 3.205, 10.29], [1.29, 6.825, 5.171], [4.812, 10.078, 5.69], [3.869, 8.433, 10.185], [4.342, 4.767, 10.478], [7.849, 7.837, 12.609], [3.912, 0.565, 10.73], [6.309, 0.128, 5.885], [5.06, 5.32, 7.265], [5.63, 9.122, 12.251], [3.872, 6.026, 11.367], [3.392, 4.625, 9.18], [6.863, 2.955, 7.328], [2.055, 2.389, 6.654], [5.205, 2.05, 9.128], [1.793, 9.965, 9.833], [10.346, 6.828, 7.512], [1.585, 2.335, 8.212], [8.13, 5.674, 8.606], [10.422, 9.306, 11.376], [7.602, 1.056, 10.99], [6.184, 1.625, 11.594], [6.619, 6.899, 5.703], [0.54, 0.064, 10.585], [10.22, 0.835, 9.382], [6.784, 7.46, 10.288], [3.594, 10.123, 8.126], [2.75, 7.057, 5.866], [8.04, 5.435, 11.399], [5.897, 4.946, 10.015], [7.687, 9.955, 10.955], [6.418, 1.572, 5.125], [9.166, 7.465, 5.271], [8.714, 1.869, 11.897], [3.431, 10.082, 6.519], [10.021, 4.987, 5.76], [7.791, 7.989, 5.985], [2.642, 0.963, 6.155], [6.151, 4.342, 5.151], [6.517, 0.387, 7.47], [3.114, 7.488, 11.321], [8.376, 8.962, 15.868], [3.376, 9.886, 9.7], [4.828, 1.902, 10.701], [9.66, 3.036, 7.681], [7.211, 5.885, 10.038], [9.029, 7.041, 8.432], [10.364, 6.546, 5.901], [6.956, 3.012, 5.695], [6.589, 1.735, 8.355], [8.534, 3.008, 5.298], [9.867, 3.431, 6.106], [0.817, 1.205, 11.72], [6.919, 8.591, 11.514], [7.341, 9.453, 5.432], [5.993, 7.382, 24.868], [8.385, 9.131, 22.861], [3.185, 0.381, 24.816], [2.196, 9.238, 17.381], [5.664, 2.132, 23.057], [9.802, 0.378, 23.346], [5.992, 0.382, 24.869], [3.136, 9.133, 22.859], [0.154, 7.298, 19.666], [4.284, 7.498, 18.318], [0.663, 3.836, 17.343], [2.732, 2.0, 20.796], [0.227, 3.791, 19.512], [7.136, 9.131, 24.446], [4.394, 4.023, 21.186], [8.117, 2.132, 20.706], [4.551, 7.382, 23.342], [1.375, 2.086, 19.297], [2.874, 9.183, 20.702], [9.408, 0.412, 21.214], [4.663, 1.235, 17.098], [5.664, 5.631, 23.056], [3.135, 2.133, 22.859], [0.743, 0.378, 24.872], [3.135, 5.635, 22.86], [6.996, 7.598, 18.187], [8.433, 3.883, 24.82], [8.072, 5.611, 20.801], [1.888, 5.629, 24.447], [5.992, 3.883, 24.87], [0.413, 9.13, 23.059], [1.41, 5.595, 19.081], [7.138, 5.631, 24.447], [1.888, 2.129, 24.447], [3.259, 3.385, 16.375], [7.137, 2.131, 24.447], [0.743, 3.88, 24.875], [3.184, 3.882, 24.815], [1.727, 3.883, 20.994], [1.768, 7.279, 20.987], [8.385, 2.133, 22.862], [2.326, 5.391, 17.123], [9.38, 5.6, 19.271], [3.185, 7.382, 24.818], [9.8, 7.379, 23.347], [4.552, 3.883, 23.342], [1.36, 8.926, 19.299], [9.403, 2.123, 19.182], [9.562, 7.243, 21.289], [2.853, 5.56, 20.689], [0.413, 5.63, 23.06], [3.992, 5.864, 15.959], [4.317, 7.285, 21.015], [5.869, 9.157, 19.91], [0.412, 2.13, 23.062], [5.347, 0.539, 19.081], [6.908, 3.821, 20.91], [3.814, 4.891, 18.928], [0.744, 7.379, 24.872], [1.889, 9.128, 24.446], [9.801, 3.879, 23.348], [1.619, 0.265, 20.971], [8.434, 7.382, 24.821], [8.434, 0.38, 24.819], [6.216, 5.602, 19.641], [7.945, 9.272, 20.797], [4.552, 0.383, 23.344], [0.175, 0.346, 19.379], [5.663, 9.132, 23.056], [7.1, 7.395, 20.977], [8.385, 5.634, 22.862], [9.492, 3.86, 21.2], [2.895, 10.273, 15.761], [4.3, 1.496, 14.309], [3.555, 9.962, 18.818], [0.713, 10.494, 17.498], [4.172, 2.32, 19.394], [6.924, 0.546, 20.635], [5.615, 7.405, 19.452], [5.546, 8.942, 15.38], [10.344, 3.347, 13.109], [5.859, 4.266, 17.563], [9.338, 9.047, 19.378], [1.443, 1.958, 15.309], [3.469, 1.635, 15.854], [8.082, 3.587, 13.629], [1.277, 4.972, 15.191], [5.422, 3.804, 19.525], [9.183, 3.18, 15.477], [6.606, 10.131, 17.653], [6.662, 6.58, 15.959], [8.494, 5.566, 13.928], [5.633, 5.155, 16.022], [0.455, 3.433, 15.561], [6.099, 4.09, 14.673], [3.024, 8.211, 12.737], [4.188, 0.39, 21.162], [4.253, 9.617, 13.746], [6.862, 8.683, 16.582], [1.746, 7.291, 17.044], [6.533, 2.387, 19.044]]}, "structure_after_r2SCAN": {"cell_angstrom": [10.5, 10.5, 30.0], "elements": "Si Si O O Si O Si O O O O O Si O O O Si O O O O Si O O Si O O O O O Si O O O O O O Si O O Si O O O Si O O O O O O Si O Si O O O Si O Si Si O Si Si Si Si Si O Si O Si O O O O Hf O Hf O O Hf O O Hf Hf Hf O Hf Hf O Hf O O O O O O O O Hf Hf O O O Hf Hf O Hf O O O O O Hf O O Hf Hf O O O Hf O O O O O Hf O O O Hf Hf O O O O Hf Hf Hf O O O O O O O O O O W O O O O O W Y O W O O O O W W O O O Y W O O", "tags": "11101100101010010100111100111001100011101110011100100000011110100000011022212222111112112111122221212221221222112112221111211121112221221121212111111111111111111111111111111", "positions_angstrom": [[8.657, 6.366, 12.603], [10.296, 2.428, 11.691], [9.525, 7.518, 9.858], [8.092, 8.083, 7.593], [0.073, 2.341, 8.844], [10.194, 6.733, 12.27], [3.524, 4.917, 7.618], [3.116, 3.634, 6.674], [1.564, 7.129, 10.519], [4.098, 6.416, 5.126], [4.199, 3.23, 11.223], [0.769, 2.7, 5.697], [0.136, 7.661, 11.031], [2.774, 8.664, 6.096], [2.64, 6.227, 7.259], [7.737, 1.606, 9.465], [5.498, 5.743, 5.759], [10.435, 3.182, 10.247], [1.29, 6.825, 5.171], [4.812, 10.078, 5.69], [3.833, 8.318, 10.066], [4.34, 4.681, 10.463], [7.849, 7.759, 12.55], [3.971, 0.457, 10.736], [6.309, 0.128, 5.885], [5.06, 5.32, 7.265], [5.592, 9.008, 12.122], [3.847, 5.947, 11.324], [3.393, 4.568, 9.165], [6.863, 2.955, 7.328], [2.055, 2.389, 6.654], [5.21, 2.015, 9.144], [1.818, 9.938, 9.836], [10.346, 6.828, 7.512], [1.585, 2.335, 8.212], [8.13, 5.674, 8.606], [10.467, 9.251, 11.367], [7.612, 0.975, 10.946], [6.221, 1.592, 11.584], [6.619, 6.899, 5.703], [0.55, 0.018, 10.567], [10.238, 0.797, 9.357], [6.768, 7.383, 10.239], [3.594, 10.123, 8.126], [2.75, 7.057, 5.866], [8.041, 5.357, 11.367], [5.904, 4.852, 10.025], [7.684, 9.881, 10.908], [6.418, 1.572, 5.125], [9.166, 7.465, 5.271], [8.734, 1.782, 11.832], [3.431, 10.082, 6.519], [10.021, 4.987, 5.76], [7.791, 7.989, 5.985], [2.642, 0.963, 6.155], [6.151, 4.342, 5.151], [6.517, 0.387, 7.47], [3.044, 7.371, 11.173], [8.113, 8.557, 15.552], [3.39, 9.817, 9.68], [4.837, 1.83, 10.713], [9.66, 3.036, 7.681], [7.203, 5.82, 10.01], [9.029, 7.041, 8.432], [10.364, 6.546, 5.901], [6.956, 3.012, 5.695], [6.589, 1.735, 8.355], [8.534, 3.008, 5.298], [9.867, 3.431, 6.106], [0.822, 1.176, 11.685], [6.919, 8.505, 11.455], [7.341, 9.453, 5.432], [5.579, 6.982, 24.37], [7.972, 8.731, 22.362], [2.772, -0.019, 24.317], [1.77, 8.949, 16.873], [5.25, 1.732, 22.559], [9.389, -0.022, 22.848], [5.579, -0.018, 24.37], [2.722, 8.732, 22.36], [-0.218, 6.943, 19.146], [3.861, 7.104, 17.902], [0.296, 3.535, 16.877], [2.335, 1.652, 20.293], [-0.172, 3.421, 18.996], [6.723, 8.731, 23.947], [3.975, 3.604, 20.702], [7.713, 1.752, 20.216], [4.137, 6.982, 22.843], [0.99, 1.713, 18.786], [2.452, 8.855, 20.198], [9.005, 0.018, 20.713], [4.375, 0.926, 16.63], [5.25, 5.231, 22.558], [2.721, 1.732, 22.361], [0.33, -0.022, 24.373], [2.721, 5.235, 22.361], [6.618, 7.247, 17.845], [8.02, 3.482, 24.322], [7.694, 5.242, 20.295], [1.475, 5.228, 23.948], [5.579, 3.482, 24.372], [-0.0, 8.73, 22.56], [1.023, 5.246, 18.624], [6.724, 5.231, 23.948], [1.475, 1.729, 23.948], [2.96, 3.131, 15.978], [6.724, 1.73, 23.948], [0.329, 3.479, 24.376], [2.77, 3.481, 24.316], [1.309, 3.504, 20.492], [1.399, 6.943, 20.47], [7.971, 1.732, 22.364], [1.956, 5.116, 16.685], [8.988, 5.227, 18.762], [2.771, 6.982, 24.319], [9.387, 6.979, 22.848], [4.138, 3.482, 22.844], [0.954, 8.607, 18.796], [9.004, 1.752, 18.695], [9.182, 6.858, 20.774], [2.442, 5.176, 20.213], [-0.001, 5.229, 22.561], [3.659, 5.598, 15.54], [3.945, 6.82, 20.588], [5.353, 8.776, 19.484], [-0.001, 1.73, 22.563], [4.954, 0.176, 18.619], [6.491, 3.439, 20.447], [3.44, 4.529, 18.475], [0.331, 6.979, 24.373], [1.476, 8.728, 23.947], [9.387, 3.479, 22.849], [1.216, -0.089, 20.486], [8.02, 6.982, 24.322], [8.021, -0.02, 24.32], [5.841, 5.22, 19.159], [7.557, 8.88, 20.296], [4.139, -0.017, 22.845], [-0.237, -0.007, 18.881], [5.25, 8.732, 22.557], [6.7, 7.022, 20.531], [7.971, 5.233, 22.363], [9.075, 3.481, 20.693], [2.569, 10.046, 15.331], [3.991, 1.329, 13.902], [3.146, 9.637, 18.299], [0.273, 10.163, 16.987], [3.782, 1.954, 18.892], [6.536, 0.149, 20.144], [5.169, 7.023, 19.061], [5.251, 8.604, 15.105], [10.309, 3.36, 12.973], [5.493, 3.883, 17.081], [8.933, 8.67, 18.868], [1.125, 1.718, 14.89], [3.148, 1.404, 15.449], [7.786, 3.554, 13.291], [1.011, 4.76, 14.845], [5.042, 3.428, 19.05], [8.852, 2.867, 15.044], [6.336, 9.804, 17.312], [6.346, 6.255, 15.614], [8.44, 5.441, 13.863], [5.279, 4.866, 15.594], [0.126, 3.196, 15.052], [5.776, 3.919, 14.153], [2.848, 8.122, 12.556], [3.781, 0.026, 20.662], [4.103, 9.496, 13.513], [6.59, 8.332, 16.272], [1.33, 6.999, 16.614], [6.154, 2.016, 18.566]]}, "run_times": ["melt and quench of 2 cells with the learned potential PET-MAD, 64 runs (173 atoms): 2,105 to 6,368 s each on 4 vCPUs (AMD EPYC, Intel Xeon).", "r²SCAN relaxation, 128 runs (173 atoms): 142 to 796 s each on 16 vCPUs (AMD EPYC, Intel Xeon).", "HSE06 single point, 4 runs (173 atoms): 520 to 941 s each on 16 vCPUs (AMD EPYC, Intel Xeon)."]}